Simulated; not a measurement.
{"formula": "Rb2BeI4", "space_group": "P2_1/m", "property": "Bader charges", "method": {"name": "r²SCAN+rVV10, with Bader's analysis of the density", "program": "our DFT code", "known_error": "In our tests on over 100 crystals, our DFT code's and VASP's mean charges of an element differed by 0.01 e in the median, and by about 0.3 e at most, in perchlorates, where our DFT code's match a calculation with all the electrons."}, "notes": ["A Bader charge is not an oxidation state: in a salt it's usually smaller, and in an alloy it also counts how the atoms share the space.", "Our own script averages the atoms' charges, and gives any maximum of the density on a bond between two like atoms of a non-metal or metalloid to those atoms.", "The values leave out spin–orbit coupling.", "The remaining notes are on the crystal's structure and ground state.", "The gap of a halide in r²SCAN+rVV10 is typically 25 to 35% too narrow, by our tests.", "With spin–orbit coupling a gap in r²SCAN+rVV10 is usually too narrow, so it needn't be nearer the real one than the gap without."], "values": {"mean_charges_e": {"Rb": 0.84, "Be": 1.62, "I": -0.82}, "mean_basin_volumes_Å3": {"Rb": 30.0, "Be": 2.7, "I": 53.9}}, "structure": {"cell": {"a": 7.393, "b": 7.854, "c": 10.218, "beta": 109.68}, "sites": [["Rb", "2e", 0.1761, 0.25, 0.4035], ["Rb", "2e", 0.307, 0.25, 0.9669], ["Be", "2e", 0.6817, 0.25, 0.7773], ["I", "2e", 0.8463, 0.25, 0.0311], ["I", "2e", 0.9073, 0.25, 0.6516], ["I", "4f", 0.4784, 0.0021, 0.7155]], "relaxed_in": "r²SCAN+rVV10", "starting_structure": "a calculated one from the Open Quantum Materials Database"}, "ground_state": {"method": "r²SCAN+rVV10", "program": "our DFT code", "energy_above_hull_meV_per_atom": 0, "magnetic_order": "none"}, "run_times": {"this_property": ["Our DFT code, r²SCAN+rVV10 single point with Bader charges (14 atoms, 72 k-points): 21 s on 16 vCPUs (Intel Xeon)."]}}